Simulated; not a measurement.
{"material": "amorphous Ge₂₀Te₄₉Se₃₁", "family": "selector and phase-change alloys", "design": {"base": "Te", "second": "Ge", "second_percent": 20, "third": "Se", "third_percent": 31, "fourth": null, "fourth_percent": 0}, "nominal_atomic_percent": {"Ge": 20.0, "Se": 31.0, "Te": 49.0}, "method": "One cell of this glass, which learned potentials quenched from the melt and DFT then relaxed. One cell's values scatter about the glass's. The melts were cooled under a load, which was chosen to bring six trial glasses near their measured densities. So fast a quench leaves more disorder than a real glass has, and the composition may really crystallise or unmix. VASP then calculated the cells in r²SCAN+rVV10 at one k-point, without spin. A cell counts as relaxed if no force is over 0.15 eV/Å. A learned potential proposes how the ions follow a strain or a field, and directions in which it slides are pinned. That can leave one cell's modulus a fifth too high. The moduli are Voigt's averages, an upper bound. Neighbours are counted within 0.4 Å of the sum of their covalent radii but not across four-membered rings, and their means are over the atoms. The mean bond length averages each kind of bond's median. The formation energy is from the elements' crystals and molecules, whose runs had their own cutoff and k-meshes, with no correction. The electrons' responses are plain r²SCAN's. The spectrum is of independent electrons on a finer mesh, with the empty bands raised by HSE06's shift. Tauc's line is fitted where α is 100,000 to 400,000 per cm. The index is at 1550 nm, from that spectrum alone. The index leaves out the defects' absorption, below the Tauc gap or under 0.25 eV in r²SCAN. A nearly gapless cell's index can be a fifth from the others'.", "check_against_measurements": {"summary": "Against measurements on chalcogenide films and glasses, this method's mean error, and its root-mean-square error in a change, were: density 3% low and 4% (32 cases, and 1 with no value); Young's modulus 14% low and 20% (32 cases); index 7% high and 11% (18 cases); dielectric constant κ 4% high and 24% (8 cases, and 2 with no value); Tauc gap 22% low and 29% (27 cases). Over amorphous materials of all sorts, they were 1% high and 2% for 50 bond lengths, and 1% high and 13% for 53 coordination numbers. Between like materials the Tauc gap did no better than predicting no change. There were too few cases to judge dielectric constant κ. No formation energy or thermal conductivity was compared.", "properties": {"density": {"bar": "met", "least_change_taken_as_resolved": "10%"}, "Young's modulus": {"bar": "missed, with an error in a change of 20%, against a bar of 13% and 44% for predicting no change", "least_change_taken_as_resolved": "22%"}, "refractive index": {"bar": "missed, with an error in a change of 11%, against a bar of 3.5% and 22% for predicting no change", "least_change_taken_as_resolved": "13%"}, "mean bond length": {"bar": "missed, with an error in a change of 2.7% among films, against a bar of 2% and 22% for predicting no change", "least_change_taken_as_resolved": "4%"}, "mean coordination number": {"bar": "missed, with an error in a change of 13% (15% among films), against a bar of 10% and 69% for predicting no change", "least_change_taken_as_resolved": "17%"}}, "failed": {"Tauc gap, between like materials": "an error in a change of 29%, against a bar of 9% and 24% for predicting no change"}}, "atoms_in_the_cell": {"Ge": 20, "Se": 31, "Te": 49}, "density_g_per_cm3": 4.996, "youngs_modulus_gpa": 16.834, "mean_coordination": 2.52, "mean_bond_length_angstrom": 2.582, "formation_energy_ev_per_atom": -0.029, "refractive_index": 3.537, "tauc_gap_ev": 0.822, "bulk_modulus_gpa": 13.608, "shear_modulus_gpa": 6.506, "hse06_gap_between_levels_at_gamma_ev": 1.001, "failures": ["It gave no response to a field. Its Born charges missed their sum rule by over 0.1 e an atom, as a stalled run's can, and it is left out."], "structure_from_the_learned_potential": {"cubic_cell_side_angstrom": 14.92, "positions_angstrom": {"Ge": [[8.208, 1.447, 9.487], [4.876, 10.512, 12.085], [6.937, 9.026, 9.398], [7.503, 14.712, 6.997], [14.89, 8.352, 12.71], [2.264, 6.343, 2.43], [3.386, 8.481, 14.691], [9.917, 13.51, 14.499], [3.442, 10.125, 8.747], [11.186, 12.063, 11.154], [2.097, 14.299, 1.908], [0.207, 2.356, 0.128], [9.361, 6.836, 0.109], [7.787, 1.275, 0.533], [2.049, 12.791, 11.005], [1.772, 5.404, 13.83], [2.722, 2.606, 2.792], [6.535, 13.905, 3.794], [14.746, 11.642, 10.784], [11.12, 9.717, 13.866]], "Se": [[14.497, 9.293, 10.558], [7.744, 14.029, 9.275], [7.648, 1.819, 2.84], [11.137, 6.099, 1.486], [3.874, 0.906, 1.616], [10.143, 0.909, 0.017], [0.58, 6.156, 11.91], [3.362, 9.136, 10.903], [1.45, 9.712, 14.005], [3.915, 12.668, 12.461], [3.915, 6.388, 13.703], [8.594, 13.43, 5.302], [2.138, 3.072, 13.828], [10.753, 9.77, 11.509], [5.324, 9.76, 14.297], [9.112, 9.203, 0.088], [14.612, 1.512, 8.157], [0.544, 6.155, 0.78], [3.488, 8.366, 2.131], [13.23, 12.722, 12.276], [6.446, 6.722, 9.923], [2.845, 12.104, 1.338], [7.057, 10.607, 11.179], [9.595, 2.202, 11.241], [5.553, 10.007, 7.675], [8.551, 1.953, 7.158], [1.118, 6.387, 4.526], [7.41, 5.976, 1.059], [9.404, 13.291, 12.166], [0.404, 2.905, 2.428], [1.372, 0.101, 11.324]], "Te": [[6.679, 3.3, 14.224], [0.226, 14.665, 0.112], [2.93, 1.007, 9.44], [3.875, 10.414, 5.091], [1.651, 11.191, 3.407], [13.695, 10.434, 5.322], [9.42, 4.126, 2.251], [2.108, 2.051, 5.267], [11.844, 2.689, 2.978], [1.688, 8.889, 7.301], [12.83, 7.812, 14.254], [13.591, 6.412, 3.66], [8.355, 9.978, 5.825], [5.089, 14.528, 6.139], [8.076, 12.485, 1.161], [12.073, 11.985, 0.25], [9.679, 5.941, 12.57], [2.727, 6.47, 8.228], [13.536, 6.788, 7.629], [12.48, 14.516, 5.412], [12.98, 3.544, 14.177], [11.373, 12.699, 8.631], [2.395, 3.609, 10.08], [11.952, 6.575, 9.87], [2.723, 12.645, 8.487], [0.555, 4.065, 8.012], [9.236, 8.914, 8.187], [12.308, 9.202, 3.286], [5.973, 11.201, 3.46], [11.772, 0.844, 11.265], [12.223, 1.666, 7.262], [4.235, 4.657, 2.462], [3.963, 5.614, 5.879], [10.172, 0.591, 4.117], [4.623, 2.675, 6.239], [12.395, 9.34, 7.458], [10.292, 4.636, 8.673], [6.42, 14.116, 14.582], [14.205, 12.676, 8.439], [10.068, 5.515, 6.118], [1.65, 14.014, 4.488], [10.897, 11.716, 2.739], [13.493, 2.931, 11.534], [6.246, 3.027, 9.98], [5.325, 1.838, 12.265], [6.934, 6.448, 12.365], [7.226, 5.852, 6.224], [12.906, 3.985, 5.319], [7.432, 7.735, 4.307]]}}, "structure_relaxed_by_dft": {"cubic_cell_side_angstrom": 14.999, "positions_angstrom": {"Ge": [[8.158, 1.383, 9.627], [4.823, 10.583, 12.127], [6.986, 9.133, 9.455], [7.532, 14.84, 7.047], [14.869, 8.39, 12.771], [2.316, 6.351, 2.339], [3.322, 8.54, 14.716], [9.928, 13.517, 14.59], [3.542, 10.093, 8.735], [11.288, 12.044, 11.254], [2.091, 14.408, 1.851], [0.092, 2.374, 0.08], [9.382, 6.871, 0.229], [7.923, 1.282, 0.53], [2.005, 12.804, 10.977], [1.706, 5.459, 13.891], [2.727, 2.667, 2.616], [6.47, 14.133, 3.804], [14.814, 11.642, 10.821], [11.134, 9.709, 14.019]], "Se": [[14.512, 9.308, 10.594], [7.733, 14.054, 9.305], [7.753, 1.863, 2.848], [11.189, 6.199, 1.587], [3.898, 0.916, 1.525], [10.271, 0.808, 0.092], [0.465, 6.181, 11.994], [3.36, 9.179, 10.918], [1.385, 9.758, 14.022], [3.789, 12.713, 12.526], [3.847, 6.47, 13.674], [8.567, 13.621, 5.293], [2.046, 3.101, 13.87], [10.812, 9.762, 11.651], [5.268, 9.811, 14.337], [9.115, 9.237, 0.144], [14.422, 1.778, 8.539], [0.507, 6.198, 0.792], [3.424, 8.442, 2.092], [13.317, 12.713, 12.374], [6.512, 6.829, 10.046], [2.785, 12.182, 1.322], [7.006, 10.744, 11.225], [9.489, 2.071, 11.444], [5.652, 10.001, 7.651], [8.526, 2.003, 7.318], [1.37, 6.174, 4.506], [7.454, 6.142, 1.326], [9.482, 13.3, 12.227], [0.379, 2.898, 2.382], [1.187, 0.002, 11.225]], "Te": [[7.012, 3.42, 14.354], [0.201, 14.757, 0.079], [3.25, 1.094, 10.035], [3.755, 10.498, 5.097], [1.471, 11.329, 3.338], [13.719, 10.52, 5.376], [9.458, 4.107, 2.302], [2.265, 2.123, 5.145], [11.965, 2.736, 2.959], [1.798, 8.665, 7.441], [12.871, 7.823, 14.408], [13.776, 6.464, 3.749], [8.591, 10.145, 5.919], [5.101, 14.776, 6.186], [8.002, 12.558, 1.073], [12.057, 11.998, 0.347], [9.75, 5.998, 12.759], [3.188, 6.331, 7.914], [13.851, 6.666, 7.602], [12.541, 14.569, 5.532], [12.938, 3.554, 14.282], [11.466, 12.621, 8.716], [2.163, 3.584, 10.351], [12.231, 6.565, 9.81], [2.741, 12.576, 8.481], [0.847, 4.022, 7.97], [9.329, 9.066, 8.311], [12.304, 9.208, 3.383], [5.798, 11.442, 3.592], [11.69, 0.754, 11.491], [12.214, 1.755, 7.298], [4.276, 4.665, 2.057], [4.172, 5.709, 5.343], [10.314, 0.613, 4.18], [4.839, 2.827, 5.918], [12.557, 9.161, 7.452], [10.52, 4.549, 8.818], [6.517, 14.308, 14.491], [14.28, 12.672, 8.463], [10.073, 5.361, 6.267], [1.733, 14.134, 4.441], [10.842, 11.618, 2.811], [13.391, 2.887, 11.619], [6.125, 2.919, 10.071], [5.291, 2.171, 12.615], [7.027, 6.624, 12.486], [7.351, 6.127, 6.284], [12.959, 4.177, 5.223], [7.944, 7.856, 4.299]]}}, "run_times": ["melt and quench on a learned NEP in LAMMPS, and an anneal on PET-MAD-S 1.6, 6 runs (100 atoms): 1,038 to 1,452 s each on 4 vCPUs (AMD EPYC).", "r²SCAN+rVV10 relaxation in VASP, 6 runs (100 atoms): 793 to 1,789 s each on 16 vCPUs (AMD EPYC, Intel Xeon).", "r²SCAN response to a field in VASP, 4 runs (100 atoms): 2,061 to 7,179 s each on 16 vCPUs (AMD EPYC, Intel Xeon).", "r²SCAN+rVV10 elastic constants in VASP, 6 runs (100 atoms): 898 to 1,636 s each on 16 vCPUs (AMD EPYC, Intel Xeon).", "HSE06 levels in VASP, 4 runs (100 atoms): 218 to 324 s each on 16 vCPUs (AMD EPYC).", "r²SCAN optical spectrum in VASP, 4 runs (100 atoms): 491 to 1,853 s each on 16 vCPUs (AMD EPYC).", "r²SCAN+rVV10 force constants in VASP, 3 runs (100 atoms): 580 to 1,165 s each on 16 vCPUs (AMD EPYC, Intel Xeon)."]}